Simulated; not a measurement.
{"formula": "BaCuMnSe3", "space_group": "Cmcm", "property": "relaxed structure and formation energy", "method": {"name": "r²SCAN", "program": "dft", "known_error": "On magnetic metals in our tests, it missed measured formation enthalpies by 0.08 eV per atom and volumes by 2% on average. Its competing phases and elements may have used any of our builds. Put on one zero, their energies agreed within 0.13 meV per atom in nine of ten, but about one magnetic run in fifty ended in another state."}, "notes": ["A learned potential took the relaxation's first steps, and DFT finished it. No distortion of lower symmetry was looked for, except any that an order of spins or orbitals brings, so the crystal may be unstable against one.", "The hull is built from a list of measured and predicted phases of these elements, in the same method. Most of those were relaxed by a learned potential and then loosely by DFT, which in a few left the potential's cell as it was.", "In our tests the cohesive energies of 22 transition metals missed by 0.4 eV per atom on average, and a compound carries its elements' errors in proportion.", "The states at the Fermi level are averaged over about 0.1 eV.", "A label such as Se1 counts that element's sites, in the structure's order.", "Our list of phases has no other structure of this formula, so none was compared.", "Without a U, r²SCAN can turn an insulating sulfide or selenide with moments into a metal, as r²SCAN did GaV₄S₈ in our tests, though most such metals had no gap in HSE06 either.", "r²SCAN can give a metal moments that are too large, or that the real one lacks, and can choose the wrong order."], "values": {"formation_energy_eV_per_atom": -1.15, "energy_above_hull_meV_per_atom": 48, "cohesive_energy_eV_per_atom": 3.94, "band_gap_eV": 0.0, "states_at_fermi_level_per_eV_per_atom": 0.49, "unenhanced_sommerfeld_coefficient_mJ_per_K2_per_mol_of_atoms": 1.15, "density_g_per_cm3": 5.83, "volume_Å3_per_atom": 23.4, "magnetic_order": "ferromagnetic", "kind_of_order_is_decided_in_this_method": true, "net_moment_μB_per_formula_unit": 4.02, "dimensions_of_bonding": 3, "is_polar": false, "nearest_neighbours_Å": {"Cu–Se": 2.41, "Mn–Se": 2.65, "Ba–Se": 3.32}, "neighbours": {"Ba": "8 Se (2 at 3.32, 4 at 3.34 and 2 at 3.42 Å)", "Cu": "4 Se (2 at 2.41 and 2 at 2.42 Å) [CuSe₄ tetrahedron, angles 107 to 117°]", "Mn": "6 Se (2 at 2.65 and 4 at 2.72 Å) [MnSe₆ octahedron, angles 84 to 96°]", "Se1": "2 Cu at 2.42 Å, 2 Mn at 2.65 Å and 2 Ba at 3.32 Å", "Se2": "1 Cu at 2.41 Å, 2 Mn at 2.72 Å and 3 Ba (2 at 3.34 and 1 at 3.42 Å)"}, "shortest_distances_of_other_pairs_Å": {"Cu–Mn": 3.27, "Ba–Cu": 3.57}, "lowest_mixture_of_other_formulas": [{"formula": "Ba2MnSe3", "space_group": "Pnma", "share_of_atoms": 0.5, "formation_energy_eV_per_atom": -1.937, "structure_is_from": "the Materials Project"}, {"formula": "CuMn2Se4", "space_group": "Fd-3m", "share_of_atoms": 0.292, "formation_energy_eV_per_atom": -0.651, "structure_is_by_analogy": true}, {"formula": "Cu3Se2", "space_group": "P-42_1m", "share_of_atoms": 0.208, "formation_energy_eV_per_atom": -0.191, "structure_is_from": "the Materials Project"}], "energy_above_that_mixture_meV_per_atom": 48}, "structure": {"cell": {"a": 4.048, "b": 13.784, "c": 10.063}, "sites": [["Ba", "4c", 0, 0.2496, 0.25], ["Cu", "4c", 0, 0.5362, 0.25], ["Mn", "4a", 0, 0, 0], ["Se", "4c", 0, 0.9403, 0.25], ["Se", "8f", 0, 0.3721, 0.546]], "relaxed_in": "r²SCAN", "before_relaxation": {"source": "a calculated one from the Alexandria database", "space_group": "Cmcm", "cell": {"a": 4.061, "b": 13.859, "c": 10.048}, "sites": [["Ba", "4c", 0, 0.2473, 0.25], ["Cu", "4c", 0, 0.5357, 0.25], ["Mn", "4a", 0, 0, 0], ["Se", "4c", 0, 0.9387, 0.25], ["Se", "8f", 0, 0.3741, 0.5427]]}}, "notes_on_the_results": {"notes": ["Through its 8 Se, Ba shares faces with 2 Ba, edges with 4 Ba, 3 Cu and 6 Mn, and corners with 4 Cu and 4 Mn. Through its 4 Se, Cu shares edges with 3 Ba and 4 Mn, and corners with 4 Ba and 2 Cu (Cu–Se–Cu 114°). Through its 6 Se, Mn shares edges with 6 Ba, 4 Cu and 2 Mn, and corners with 4 Ba and 2 Mn (Mn–Se–Mn 144°).", "The formation energy is relative to bcc Ba, fcc Cu, antiferromagnetic δ-Mn (lower in r²SCAN than its usual form) and trigonal Se."]}, "run_times": {"relaxation_and_ground_state": ["The learned potential PET-OMat, first guess at the structure, which DFT may not use (12 atoms): 13 s on 4 vCPUs (AMD EPYC).", "r²SCAN single point, 3 runs (12 atoms, spin-polarised): from 23 s (108 k-points, light settings) to 26 s (120 k-points, light settings) on 4 vCPUs (AMD EPYC), summing to 73 s.", "r²SCAN single point, 15 runs (spin-polarised): from 9 s (12 atoms, 120 k-points, light settings) to 88 s (48 atoms, 80 k-points) on 16 vCPUs (AMD EPYC), summing to 7.4 min.", "r²SCAN relaxation, 3 runs (spin-polarised, 5 steps): from 20 s (12 atoms, 144 k-points) to 2.1 min (48 atoms, 80 k-points) on 16 vCPUs (AMD EPYC), summing to 2.9 min.", "r²SCAN single point with band energies, 2 runs (12 atoms, 320 k-points, spin-polarised): 17 s (bands at 8 k-points) and 52 s (bands at 160 k-points) on 16 vCPUs (AMD EPYC).", "Together these used 3.2 vCPU-hours."]}}